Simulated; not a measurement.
{"subject": "Segregation of Mo to the coincidence interface of Rh(111) with N-terminated wurtzite AlN(000-1)", "series": ["Guests at the coincidence interface of Rh(111) with N-terminated wurtzite AlN(000-1), in which the guest changes", "Mo at the interfaces of Rh (fcc), in which the other material or the faces that meet changes"], "method": "Plane-wave PAW r²SCAN, at a cutoff of 510 eV, with no spin–orbit coupling, zero-point energy or entropy. The periodic cell has 156 sites and one guest for every 0.75 nm² of the interface, 9.3 Å from its images. Its size is fixed, and its second interface, whose atoms are held, is 15.3 Å away across the Rh. The learned potential PET-MAD proposed forms at the interface from 19 starts. r²SCAN relaxed 4 of those forms, mostly the likeliest to be lowest. The perfect crystal, in a cell of 108 sites, was searched likewise. The starts had the guest both on sites and in holes, and an atom that it replaces goes to the perfect crystal. A guest beside a vacancy wasn't tried, and a large one may lie lower there. Nor was it tried on the sites of the AlN or inside that, where it may lie lower. Relaxations ran to 0.015 eV/Å, looser than the program's default, on 6 k-points with a Gaussian smearing of 0.25 eV. Each energy is a single point on 30 k-points, at a smearing of 0.15 eV, with a search for lower electronic states, extrapolated to no smearing. In those the program solves a few k-points and interpolates to the rest, which isn't its default, and the search's trials take a coarser mesh. The other cells' meshes are about as dense. The other methods are such single points on r²SCAN's lowest structures, scaled to their own volume of Rh: PBEsol (480 eV, lengths × 0.9943) and RPBE (480 eV, lengths × 1.0142). Neighbours are an element's atoms up to 1.25 times as far as its nearest. A segregation energy is a form's energy less that of the guest's lowest form in the perfect crystal, so a negative one means that the interface binds it. Whether the guest would dissolve or precipitate isn't tested.", "known_errors": "In our tests on 6 cases at interfaces, twice the area moved the lowest segregation energy by 0.04 eV on average (8% of the mean size, and at most 0.11 eV), and the change in the work of separation by 0.07 eV on average (8% of the mean size, and at most 0.18 eV). Harder searches on other potentials found a form over 0.05 eV lower, in the bulk or at the interface, in none of 20 random cases, and on the faces in 4 of 20. None of those tests had a compound wire or SiO2. ", "lab_check": "Too few measurements could be compared to pass or fail our segregation energies at interfaces. Against the only one, a loosely measured enthalpy at Al's interface with Al₂O₃, r²SCAN bound the guest too weakly, by 57% of the measured size.", "clean_interface": {"method": "r²SCAN", "surface_cells_of_wire_and_partner": [4, 3], "angle_between_their_shortest_lattice_vectors_deg": 30.0, "wire_strain_percent": 0, "partner_principal_strains_percent": [-0.1, -0.1], "wire_thickness_A": 15.3, "partner_thickness_A": 10.3, "wire_atoms_in_a_full_layer": 12, "wire_atoms_added_at_the_interface": 0, "wires_outer_layers": [{"atoms": 12, "spacing_from_the_partners_first_layer_A": 2.05}], "pairs_across_the_interface": {"Rh-Al": {"shortest_A": 2.76, "within_3.16_A": {"pairs_per_nm2": 12.0, "mean_A": 2.76}}, "Rh-N": {"shortest_A": 2.16, "within_2.56_A": {"pairs_per_nm2": 12.0, "mean_A": 2.16}}}, "work_of_separation_J_m2": 3.17, "work_of_parting_one_layer_within_the_wire_J_m2": 4.23, "found_by": "learned potentials' searches over translations and the number of the wire's atoms, with the lowest forms relaxed in r²SCAN. The orientation and termination were chosen, and the interface was kept sharp."}, "in_the_perfect_crystal": [{"form": "in place of Rh", "r²SCAN": {"site_without_the_guest": {"neighbours": "12 Rh at a mean 2.69 Å", "Voronoi_volume_A3": 13.7}, "guest_to_neighbours_A": {"Rh": [2.67, 2.67, 2.67, 2.67, 2.67, 2.67, 2.67, 2.67, 2.67, 2.67, 2.67, 2.67]}, "guest_Voronoi_volume_A3": 13.5, "largest_move_of_the_host_A": 0.03, "guest_Bader_charge_e": 1.08, "guest_Hirshfeld_moment_muB": 0.0}, "PBEsol": {"guest_Hirshfeld_moment_muB": 0.0}, "RPBE": {"guest_Hirshfeld_moment_muB": 0.0}}], "at_the_interface": [{"form": "in place of Rh, 3.2 Å from the plane", "such_places_per_nm2": 11.99, "r²SCAN": {"site_without_the_guest": {"neighbours": "12 Rh at a mean 2.68 Å", "Voronoi_volume_A3": 13.6}, "guest_to_neighbours_A": {"Rh": [2.57, 2.6, 2.63, 2.66, 2.66, 2.66, 2.68, 2.69, 2.7, 2.71, 2.71, 2.72]}, "guest_Voronoi_volume_A3": 13.4, "largest_move_of_the_host_A": 0.04, "guest_Bader_charge_e": 1.11, "guest_Hirshfeld_moment_muB": 0.0, "segregation_energy_eV": -0.24}, "PBEsol": {"guest_Hirshfeld_moment_muB": 0.0}, "RPBE": {"guest_Hirshfeld_moment_muB": 0.0}}, {"form": "in place of Rh, 3.2 Å from the plane", "such_places_per_nm2": 4.0, "r²SCAN": {"site_without_the_guest": {"neighbours": "12 Rh at a mean 2.69 Å", "Voronoi_volume_A3": 13.7}, "guest_to_neighbours_A": {"Rh": [2.62, 2.62, 2.62, 2.63, 2.64, 2.64, 2.7, 2.71, 2.71, 2.74, 2.74, 2.74]}, "guest_Voronoi_volume_A3": 13.5, "largest_move_of_the_host_A": 0.04, "guest_Bader_charge_e": 1.1, "guest_Hirshfeld_moment_muB": 0.0, "segregation_energy_eV": -0.21}}, {"form": "in place of Rh, 1.1 Å from the plane (the roomiest site)", "such_places_per_nm2": 4.0, "r²SCAN": {"site_without_the_guest": {"neighbours": "9 Rh at a mean 2.66 Å, 3 N at a mean 2.79 Å and 3 Al at a mean 3.21 Å", "Voronoi_volume_A3": 13.8}, "guest_off_that_site_A": 0.5, "guest_to_neighbours_A": {"N": [2.32, 2.32, 2.33], "Rh": [2.6, 2.6, 2.6, 2.82, 2.82, 2.82, 2.97, 2.97, 2.97], "Al": [2.89, 2.89, 2.89]}, "guest_Voronoi_volume_A3": 13.0, "largest_move_of_the_host_A": 0.12, "guest_Bader_charge_e": 1.28, "guest_Hirshfeld_moment_muB": 0.0, "segregation_energy_eV": -0.12}}, {"form": "in place of Rh, 1.0 Å from the plane (the tightest site)", "such_places_per_nm2": 11.99, "r²SCAN": {"site_without_the_guest": {"neighbours": "1 N at a mean 2.16 Å, 9 Rh at a mean 2.69 Å and 3 Al at a mean 3.21 Å", "Voronoi_volume_A3": 13.4}, "guest_to_neighbours_A": {"N": [2.12], "Rh": [2.53, 2.54, 2.62, 2.65, 2.66, 2.69, 2.71, 2.72, 2.85], "Al": [2.9, 3.41, 3.41]}, "guest_Voronoi_volume_A3": 13.1, "largest_move_of_the_host_A": 0.09, "guest_Bader_charge_e": 1.22, "guest_Hirshfeld_moment_muB": 0.0, "segregation_energy_eV": 0.13}}], "lowest_form": {"segregation_energy_eV": {"r²SCAN": -0.24, "PBEsol": -0.25, "RPBE": -0.23}, "agreement": "The methods agree on the sign. In r²SCAN, PBEsol and RPBE the interface binds the guest. They span 0.02 eV, or 8% of the largest."}, "cohesion": {"method": "The cell is parted between its two materials by 13 Å of vacuum, with a dipole correction, and relaxed. The change in the work of separation is the guest's energy on the faces less that in its lowest form at the interface (Rice and Wang's measure), so a positive one strengthens it and a negative one embrittles it. This is ideal brittle parting, with no plasticity, and it matters only as far as the guest gathers there. r²SCAN relaxed 2 of the potential's forms on the faces. The two materials stay joined at the cell's second interface.", "lab_check": "This sort missed its lab check, of the sign of a guest's effect on adhesion. With the guest in the lowest form that counted on either face, r²SCAN (in some cases r²SCAN+rVV10) had the right sign in 12 of 13 cases where it lowers a measured adhesion, and in 6 of 11 where it raises one (3 of 11 before we found values on oxides' faces unsound, and stopped counting them). With the guest kept on the wire's face those were 9 of 13 and 9 of 11. Most of the measurements are loose, and a bare face can be far more reactive than a real one.", "doubts": ["Some of these results are doubtful; see the notes after them."], "with_the_guest_on_the_face_of_the_wire": {"form": "in place of Rh, 2.1 Å beneath the outermost plane of the face of Rh", "r²SCAN": {"site_without_the_guest": {"neighbours": "12 Rh at a mean 2.68 Å", "Voronoi_volume_A3": 13.5}, "guest_to_neighbours_A": {"Rh": [2.59, 2.59, 2.6, 2.66, 2.66, 2.66, 2.66, 2.66, 2.66, 2.73, 2.73, 2.73]}, "guest_Voronoi_volume_A3": 13.3, "largest_move_of_the_host_A": 0.03, "guest_Bader_charge_e": 1.13, "guest_Hirshfeld_moment_muB": 0.03, "change_in_work_function_eV": -0.05, "segregation_energy_eV": -0.34}, "PBEsol": {"guest_Hirshfeld_moment_muB": 0.0}, "RPBE": {"guest_Hirshfeld_moment_muB": 0.0}, "change_in_work_of_separation_eV_per_guest": {"r²SCAN": -0.11, "PBEsol": -0.09, "RPBE": -0.1}, "at_this_coverage": {"r²SCAN": {"J_m2": -0.02, "percent_of_the_clean_work": -0.7}}, "agreement": "The methods agree on the sign. In r²SCAN, PBEsol and RPBE it lowers the work of this parting, which isn't the easiest. They span 0.02 eV, or 18% of the largest."}, "with_the_guest_on_the_face_of_the_other_material": {"form": "added, 1.0 Å beyond the outermost plane of the face of AlN", "r²SCAN": {"guest_to_neighbours_A": {"N": [1.85, 1.85, 1.85]}, "largest_move_of_the_host_A": 0.37, "guest_Bader_charge_e": 1.77, "guest_Hirshfeld_moment_muB": 0.85, "change_in_work_function_eV": -0.26, "segregation_energy_eV": -0.58}, "PBEsol": {"guest_Hirshfeld_moment_muB": 0.79}, "RPBE": {"guest_Hirshfeld_moment_muB": 0.84}, "change_in_work_of_separation_eV_per_guest": {"r²SCAN": -0.35, "PBEsol": -1.43, "RPBE": -0.96}, "at_this_coverage": {"r²SCAN": {"J_m2": -0.07, "percent_of_the_clean_work": -2.4}}, "agreement": "The methods agree on the sign. In r²SCAN, PBEsol and RPBE it lowers the work of separation of the interface. They span 1.08 eV, or 76% of the largest."}, "notes_on_the_results": {"doubts": ["In r²SCAN, PBEsol and RPBE, on the faces, the cell without the guest is magnetic, and the guest can change its moments."]}}, "structure": {"about": "The lowest form at the interface, relaxed in r²SCAN, in Å, from the guest outwards. The interface is normal to z.", "cell": [[8.062, 4.655, 0.0], [-8.062, 4.655, 0.0], [0.0, 0.0, 25.619]], "atoms": "Mo 0.00 0.00 0.00; Rh -1.32 -0.78 2.06; Rh 1.26 -0.79 2.14; Rh -1.32 2.28 -0.03; Rh 2.66 -0.04 -0.05; Rh 1.37 2.29 -0.04; Rh -1.29 -2.33 -0.05; Rh -2.68 -0.04 -0.06; Rh 1.35 -2.33 -0.04; Rh -1.32 0.76 -2.23; Rh 0.01 -1.55 -2.22; Rh 1.35 0.76 -2.23; Rh 0.06 1.68 2.13; Rh -2.62 1.44 2.15; Rh 2.76 1.44 2.15; Rh 0.00 3.10 -2.24; Rh -2.69 -1.56 -2.25; Rh 2.70 -1.56 -2.25; Rh 0.06 -3.21 2.14; N 0.47 -0.79 4.15; Rh -2.62 -3.01 2.14; Rh 4.05 -0.79 2.04; Rh -3.99 2.31 -0.06; Rh 2.76 -3.02 2.14; Rh -0.01 4.62 -0.05; Rh 4.04 2.31 -0.03; Rh -4.02 0.76 -2.23; Rh -2.68 3.09 -2.25; Rh 2.70 3.08 -2.25; Rh 4.05 0.77 -2.24; Rh 0.01 1.54 -4.43; Rh -1.33 -0.79 -4.43; Rh 1.35 -0.79 -4.43; Rh -4.14 -0.79 2.14; Al -0.45 0.76 4.71; N -2.24 0.78 4.17; N 0.44 2.29 4.19; Al -0.45 -2.33 4.71; N 3.13 0.78 4.17; Al 2.25 -0.79 4.71; N -2.25 -2.36 4.17; Rh 5.37 0.01 -0.05; Rh -5.37 0.01 -0.05; Rh -2.69 1.55 -4.46; Rh 2.70 1.55 -4.46; Rh 0.01 -3.12 -4.46; N 0.44 -3.87 4.17; Al -3.13 -0.79 4.71; Al 2.24 2.32 4.71; N 3.13 -2.35 4.16; Rh -1.34 3.86 -4.43; Rh 1.35 3.86 -4.44; Rh -4.02 -0.79 -4.44; Rh 4.04 -0.78 -4.44; Al -0.43 3.87 4.71; Al -3.14 2.32 4.70; N -4.90 -0.79 4.17; Rh 0.01 -0.01 -6.63; N -0.45 0.75 6.62; Al 4.93 0.76 4.71; Rh 6.61 -0.78 2.14; N -0.45 -2.33 6.61; N 2.25 -0.79 6.62; Rh -6.70 -0.77 2.05; Rh -6.70 0.76 -2.25; Rh 6.73 0.76 -2.23; Rh -5.37 1.54 -4.44; Rh 5.39 1.54 -4.44; Rh -2.68 -0.02 -6.64; Rh -1.33 -2.34 -6.64; Rh 1.36 2.32 -6.64; Rh -1.33 2.32 -6.64; Rh 2.69 -0.02 -6.64; Rh 1.35 -2.34 -6.64; N 5.85 -0.79 4.16; Al 0.45 -0.79 7.20; N -3.12 -0.79 6.62; N 2.24 2.32 6.62; Al -5.82 0.76 4.71; Al 0.45 2.31 7.20; Al -2.24 0.77 7.20; N -0.44 3.87 6.62; N -3.13 2.32 6.61; Al 3.14 0.77 7.20; Al -2.24 -2.34 7.20; Rh -4.02 2.32 -6.64; Rh 0.01 4.64 -6.64; Rh 4.04 2.32 -6.64; Al 0.45 -3.89 7.20; Al 3.14 -2.34 7.20; N 4.93 0.76 6.62; Rh -5.37 -0.01 -6.64; Rh 5.38 -0.01 -6.64; Al -4.92 -0.79 7.20; N -5.82 0.76 6.61; Rh 1.35 0.76 -8.81; Rh 0.01 -1.54 -8.82; Rh -1.36 0.76 -8.82; N 0.45 -0.79 9.10; Al 5.83 -0.79 7.20; Rh 0.02 3.08 -8.82; Rh -2.67 -1.58 -8.82; Rh 2.71 -1.58 -8.82; N 0.45 2.32 9.10; N -2.23 0.76 9.10; N -2.23 -2.34 9.10; N 3.14 0.76 9.10; Rh -4.02 0.76 -8.81; Rh 4.02 0.76 -8.83; Al -0.44 0.77 9.69; Rh -2.67 3.11 -8.83; N 3.14 -2.34 9.10; N 0.45 -3.89 9.10; Al 2.24 -0.79 9.69; Al -0.44 -2.34 9.69; Al 2.25 2.31 9.69; Al -3.13 -0.79 9.69; N -4.92 -0.79 9.10; Rh -5.36 -1.54 -8.83; Al -0.44 3.87 9.69; Al -3.13 2.31 9.69; N 5.83 -0.79 9.10; Al 4.93 0.77 9.69; Rh 0.01 1.54 -11.00; Rh 1.36 -0.78 -11.00; Rh 6.73 0.76 -8.81; Rh -6.73 0.76 -8.83; Rh -1.34 -0.79 -11.05; Al -5.82 0.77 9.69; Rh -2.68 1.54 -11.00; Rh 2.69 1.54 -11.00; Rh 0.00 -3.11 -11.00; N -0.44 0.77 11.60; Rh -1.33 3.87 -11.00; Rh -4.02 -0.78 -11.00; Rh 1.35 3.87 -11.05; Rh 4.04 -0.79 -11.05; N 2.24 -0.79 11.60; N -0.44 -2.34 11.60; N 2.25 2.31 11.60; N -3.13 -0.79 11.60; N -3.12 2.31 11.60; N -0.45 3.87 11.60; Al 0.44 -0.79 12.23; Rh -5.37 1.54 -11.00; Rh 5.38 1.54 -11.00; Al -2.22 0.75 12.23; Al 0.47 2.34 12.23; N 4.94 0.77 11.60; Al -2.22 -2.32 12.23; Al 3.15 0.75 12.23; Al 3.15 -2.32 12.23; Al 0.47 -3.91 12.23; N -5.81 0.77 11.60; Al -4.94 -0.79 12.23; Al 5.81 -0.79 12.23"}, "run_times": ["relaxations with the learned potential PET-MAD, which propose the guest's sites, 3 runs (108 to 156 atoms): 95 to 238 s each on 16 vCPUs (AMD EPYC).", "r²SCAN relaxation, 10 runs (108 to 156 atoms): 101 to 779 s each on 8 vCPUs (AMD EPYC, Intel Xeon).", "r²SCAN single point, with a search for lower electronic states, in the DFT code, 2 runs (108 to 156 atoms): 35 to 165 s each on one H200.", "r²SCAN single point, with a search for lower electronic states, in the DFT code, 6 runs (108 to 156 atoms): 342 to 2,227 s each on 16 vCPUs (AMD EPYC, Intel Xeon).", "PBEsol stresses of the perfect crystal, for its lattice, in the DFT code (1 atoms): 6 s on 16 vCPUs (AMD EPYC).", "PBEsol single point, with a search for lower electronic states, in the DFT code, 3 runs (108 to 156 atoms): 22 to 29 s each on one H200.", "PBEsol single point, with a search for lower electronic states, in the DFT code, 3 runs (108 to 157 atoms): 25 to 102 s each on one H100.", "RPBE stresses of the perfect crystal, for its lattice, in the DFT code (1 atoms): 5 s on 16 vCPUs (AMD EPYC).", "RPBE single point, with a search for lower electronic states, in the DFT code, 4 runs (108 to 156 atoms): 22 to 33 s each on one H200.", "PBEsol single point, with a search for lower electronic states, in the DFT code (156 atoms): 621 s on 16 vCPUs (Intel Xeon).", "RPBE single point, with a search for lower electronic states, in the DFT code (156 atoms): 697 s on 16 vCPUs (Intel Xeon).", "r²SCAN relaxation (156 atoms): 34 s on one H200.", "r²SCAN relaxation, in which at least one calculation stopped for want of memory, 2 runs: 1,663 to 1,800 s each on 16 vCPUs (AMD EPYC, Intel Xeon).", "r²SCAN relaxation, 3 runs (156 to 157 atoms): 60 to 112 s each on one H100.", "r²SCAN single point, with a search for lower electronic states, in the DFT code, 2 runs (156 to 157 atoms): 90 to 175 s each on one H100.", "RPBE single point, with a search for lower electronic states, in the DFT code, 2 runs (156 to 157 atoms): 59 to 103 s each on one H100."]}